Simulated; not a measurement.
{"formula": "K4U3O8(AsO4)2", "space_group": "P2_1/c", "property": "effective masses", "method": {"name": "r²SCAN without spin–orbit coupling or phonons, as the bare bands' conductivity masses, averaged over each edge's carriers at 300 K", "program": "The DFT code and BoltzTraP2 26.3.1"}, "notes": ["A carrier's mass is the harmonic mean over directions.", "The distance to the next band is the least at one k-point, among the states within 0.1 eV of the edge.", "A density-of-states mass gives the effective density of states at 300 K, and can lie under the conductivity mass where a band isn't parabolic.", "Values are capped at 50 mₑ. A heavier mass is only rough, and the interpolation's noise can make it far too light.", "In reality an actinide's 5f bands are much changed by spin–orbit coupling and by correlation, which are left out, so the figures for any edge that is made of them are only a rough guide.", "Coordinates of k are in the reciprocal axes of the conventional cell.", "The remaining notes are on the crystal's structure and ground state.", "Where empty 5f levels set the gap, that in r²SCAN can be far narrower than a hybrid functional's, and we haven't tested it against measurement.", "With spin–orbit coupling a gap in r²SCAN is usually too narrow, so it needn't be nearer the real one than the gap without."], "caution": "Some of these results are doubtful; see the notes after them.", "structure": {"cell": {"a": 6.822, "b": 17.425, "c": 7.128, "beta": 99.15}, "sites": [["K", "4e", 0.3301, 0.1979, 0.2257], ["K", "4e", 0.4629, 0.0516, 0.7428], ["U", "2a", 0, 0, 0], ["U", "4e", 0.0714, 0.603, 0.0172], ["As", "4e", 0.2023, 0.6811, 0.5304], ["O", "4e", 0.0214, 0.003, 0.6864], ["O", "4e", 0.0819, 0.7351, 0.0284], ["O", "4e", 0.0823, 0.6272, 0.3459], ["O", "4e", 0.1404, 0.6209, 0.7009], ["O", "4e", 0.1936, 0.126, 0.5189], ["O", "4e", 0.2548, 0.0348, 0.0444], ["O", "4e", 0.3396, 0.5856, 0.0675], ["O", "4e", 0.4458, 0.6891, 0.5445]], "relaxed_in": "r²SCAN", "starting_structure": "a measured one from the Crystallography Open Database"}, "values": {"electron_mass_mₑ": "over 50", "electron_masses_by_direction_mₑ": {"along c": "over 50", "normal to the bc plane": "over 50", "along b": "over 50"}, "electron_density_of_states_mass_mₑ": 25, "effective_density_of_conduction_states_at_300_K_per_cm3": 3.2e+21, "conduction_bottom_at": "zone-boundary point k = (0.5, 0, 0)", "distance_to_the_next_conduction_band_eV": 0.0, "hole_mass_mₑ": 11, "hole_masses_by_direction_mₑ": {"along a": 3.9, "along b": "over 50", "normal to the ab plane": "over 50"}, "hole_density_of_states_mass_mₑ": 12, "effective_density_of_valence_states_at_300_K_per_cm3": 1.1e+21, "valence_top_at": "Γ", "distance_to_the_next_valence_band_eV": 0.0}, "ground_state": {"method": "r²SCAN", "program": "dft", "energy_above_hull_meV_per_atom": 0, "magnetic_order": "none"}, "notes_on_the_results": {"notes": ["The conduction band comes within 0.02 eV of its bottom at Γ too.", "Electrons, whose edge lies at the zone-boundary point k = (0.5, 0, 0): 55 mₑ along c, 4300 normal to the bc plane and 4500 along b, with a harmonic mean of 160. Their band comes within 0.02 eV of that edge at Γ, where the gap counts as direct. Their density-of-states mass, with all bands and valleys, is 25.4 mₑ. Two bands meet at the edge, to within 5 meV.", "Holes, whose edge lies at Γ: 3.86 mₑ along a, 230 along b and 650 normal to the ab plane, with a harmonic mean of 11.3. Their density-of-states mass, with all bands and valleys, is 12.2 mₑ. At the edge's own wavevector, the next band lies 0.01 eV lower. Among the states within 0.1 eV of the edge, that vertical distance falls to zero.", "HSE06 puts the conduction bottom at zone-boundary point k = (0, 0.5, 0.5), so the electrons' masses may differ from these.", "HSE06 puts the valence top at zone-boundary point k = (0, 0.5, 0.5), so the holes' masses may differ from these.", "The remaining notes are on the crystal's structure and ground state.", "The ground state's band edges weren't searched for again with spin–orbit coupling, so its gap with that may be too wide."], "on_the_method": {"known_error": "We have no test on bands as narrow as its electrons' and holes', whose masses depend strongly on the functional, and whose real carriers often hop as small polarons."}}, "run_times": {"this_property": ["r²SCAN single point with band energies, 4 runs (50 atoms, 12 k-points): from 27 s (bands at 28 k-points) to 2.2 min (bands at 320 k-points) on 16 vCPUs (AMD EPYC), summing to 5.9 min.", "BoltzTraP2, band interpolation and Boltzmann transport (50 atoms, 22 bands, 136 irreducible k-points): 4 s on 4 vCPUs (AMD EPYC).", "Together these used 94 vCPU-minutes."]}}